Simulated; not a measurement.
{"formula": "MoS2", "space_group": "R3m", "property": "a dopant's or impurity's charge states, levels and formation energy", "of": {"defect": "Bi on Mo's site"}, "series": ["Guests on Mo's site in MoS2 (R3m)", "Bi on Mo's site in different crystals"], "results": {"r²SCAN+rVV10": {"method": {"name": "r²SCAN+rVV10 supercell at one k-point, searched from several starting structures in PBEsol, corrected for its size, and set against HSE06's band edges, with the energies of the states that are stable or nearly so from a larger supercell of 96 atoms at four k-points", "program": "VASP 6.6.1 for the supercells and the alignment of the band edges, and our DFT code for the host's permittivities, gap in HSE06 and competing phases, with our own scripts for the search, the relaxations and the size correction", "known_error": "As it's run here, 16 levels of single donors were 0.12 eV from measured ones on average, or 39% of their mean depth. It gave no value for 4 more, which may be the harder ones. The tests of the method as it's run here weren't blind: the calculation, and our rules for which values count, were refined after results on those cases had been seen, though nothing was fitted to them. With earlier builds and no larger supercell, a blind test missed our pass mark on 20 donors, whose depths were 0.15 eV from measured ones on average (75% of the mean depth). Formation energies were checked only for 8 interstitial 3d metals in Si, and were 0.43 eV (16%) from measured ones on average, and mostly too low.", "formation_energies": "They are VASP's, all lowered by 0.05 eV, which is our DFT code's difference from it on single points at a charge of −1, each with its own elements. That is because VASP's PAW files here are lighter."}, "values": {"host_band_gap_in_HSE06_eV": 1.43, "stable_charges": [0, -1, -2], "transition_levels": [{"charges": "0/-1", "above_valence_band_eV": 0.24, "below_conduction_band_eV": 1.19}, {"charges": "-1/-2", "above_valence_band_eV": 1.06, "below_conduction_band_eV": 0.37}], "formation_energy_with_fermi_level_at_valence_band_top_eV": {"+1": 4.85, "0": 4.71, "-1": 4.95, "-2": 6.0, "-3": 7.46}, "formation_energy_with_fermi_level_in_mid_gap_eV": 4.23, "growth_for_these_energies": {"favours_the_defect": "most", "chemical_potentials_from_elements_at_0_K_eV": {"Bi": -1.13, "Mo": -2.97}, "in_equilibrium_with": ["elemental S", "solid Bi₂S₃ from the Materials Project"]}, "unpaired_electrons": {"0": 1, "-1": 0, "-2": 1}, "capture_of_a_carrier": {"check_of_the_relaxation_energy": {"method": "r²SCAN+rVV10 in VASP, on its own structures, corrected for each cell's size", "in_the_first_supercell_at_one_k_point_eV": 0.06, "in_96_atoms_with_four_k_points_eV": 0.06}, "charge_before": -2, "captures": "hole", "zero_phonon_line_eV": 1.06, "relaxation_energy_eV": 0.06, "mean_phonon_energy_meV": null, "huang_rhys_factor": null, "classical_barrier_to_nonradiative_capture_eV": null, "emission_peak_if_radiative_eV": 1.0, "emission_width_at_300_K_eV": 0.13}}, "bader_charges": {"method": "Bader's partition of r²SCAN+rVV10's density in our DFT code, on VASP's structures and spins, in units of e. They are usually much smaller than formal charges.", "by_the_cell's_charge": {"0": {"guest": 1.31, "atom_that_it_replaces": 1.33, "nearest_neighbours": [{"element": "S", "count": 6, "mean_charge": -0.66, "in_the_perfect_crystal": -0.66}]}, "−1": {"guest": 1.31, "atom_that_it_replaces": 1.33, "nearest_neighbours": [{"element": "S", "count": 6, "mean_charge": -0.69, "in_the_perfect_crystal": -0.66}]}, "−2": {"guest": 1.27, "atom_that_it_replaces": 1.33, "nearest_neighbours": [{"element": "S", "count": 6, "mean_charge": -0.73, "in_the_perfect_crystal": -0.66}]}}}, "second_code": {"method": "Our DFT code repeated the stable states in r²SCAN+rVV10 as single points on VASP's structures and spins, with its own PAW files and its own energies of the elements. It then searched each for a lower electronic state, with the spin free and the atoms held. The structures, the band edges, any change in a larger supercell and any hydrogen-like estimate are taken from the first calculation, so those aren't checked.", "levels_above_valence_band": {"(0/−1)": {"VASP_eV": 0.24, "dft_eV": 0.23, "difference_as_percent_of_the_gap": -0.8}, "(−1/−2)": {"VASP_eV": 1.06, "dft_eV": 1.04, "difference_as_percent_of_the_gap": -1.0}}, "formation_energy_from_the_elements_in_mid_gap": {"VASP_eV": 6.13, "dft_eV": 6.08, "difference_as_percent": -0.8}, "search_by_charge": {"0": "It found no state more than 0.05 eV lower.", "−1": "It found no state more than 0.05 eV lower.", "−2": "It found no state more than 0.05 eV lower."}}, "g0w0": {"method": "Our DFT code ran G₀W₀ from r²SCAN, without spin–orbit coupling, on the host's own cell, with a k-mesh of 9×9×4, and on the defect's closed shells, with the supercell's 48 sites and one k-point. A closed shell's quasiparticle gives the level with the atoms held, and our own code corrects that for the cell's size, taking its charge as a point. It also adds the change that treating the layers as dielectric slabs makes to r²SCAN+rVV10's level in that cell. VASP's energy of the relaxation that follows is added where an electron leaves, and subtracted where one arrives. A level that takes several electrons at once is the mean of its steps. These levels weren't converged in the cell's size or checked against measurements, and a d or f level can depend strongly on the functional from which G₀W₀ starts.", "host's_gap_eV": 1.37, "levels": {"(−1/−2)": {"r²SCAN+rVV10's_level_as_percent_of_HSE06's_gap": 74, "G₀W₀'s_level_above_its_valence_band_eV": 1.0, "as_percent_of_its_gap": 73, "steps": [{"from_charge": -1, "to_charge": -2, "G₀W₀'s_level_with_the_atoms_held_eV": 1.02, "r²SCAN+rVV10's_relaxation_energy_eV": 0.05, "change_in_a_larger_supercell_eV": 0.03}]}}}}, "HSE06": {"method": {"name": "HSE06 supercell at one k-point, with the atoms relaxed from where r²SCAN+rVV10 left them after a search in PBEsol, and corrected for its size, with r²SCAN+rVV10's changes of energy in a larger supercell of 96 atoms at four k-points", "program": "Our DFT code, after the semilocal runs in VASP 6.6.1, with our own scripts for the search, the relaxations and the size correction", "known_error": "As it's run here, 19 levels of single donors were 0.10 eV from measured ones on average, or 32% of their mean depth. It gave no value for 1 more, which may be the harder ones. The tests of the method as it's run here weren't blind: the calculation, and our rules for which values count, were refined after results on those cases had been seen, though nothing was fitted to them. With an earlier build of VASP, no larger supercell and the atoms held, a blind test missed our pass mark on 20 donors, whose depths were 0.13 eV from measured ones on average (59% of the mean depth)."}, "values": {"host_band_gap_eV": 1.3, "stable_charges": [0, -1, -2], "transition_levels": [{"charges": "0/-1", "above_valence_band_eV": 0.1, "below_conduction_band_eV": 1.2}, {"charges": "-1/-2", "above_valence_band_eV": 0.95, "below_conduction_band_eV": 0.35}], "capture_of_a_carrier": {"check_of_the_relaxation_energy": {"method": "r²SCAN+rVV10 in VASP, on its own structures, corrected for each cell's size", "in_the_first_supercell_at_one_k_point_eV": 0.06, "in_96_atoms_with_four_k_points_eV": 0.06}, "charge_before": -2, "captures": "hole", "zero_phonon_line_eV": 0.95, "relaxation_energy_eV": 0.07, "mean_phonon_energy_meV": null, "huang_rhys_factor": null, "classical_barrier_to_nonradiative_capture_eV": null, "emission_peak_if_radiative_eV": 0.88, "emission_width_at_300_K_eV": 0.14}}}, "DD-RSH-CAM": {"method": {"name": "DD-RSH-CAM supercell at one k-point, with the atoms relaxed from where r²SCAN+rVV10 left them after a search in PBEsol, and corrected for its size, with r²SCAN+rVV10's changes of energy in a larger supercell of 96 atoms at four k-points", "program": "Our DFT code, after the semilocal runs in VASP 6.6.1, with our own scripts for the search, the relaxations and the size correction", "known_error": "As it's run here, 20 levels of single donors were 0.15 eV from measured ones on average, or 50% of their mean depth, and mostly too deep. The tests of the method as it's run here weren't blind: the calculation, and our rules for which values count, were refined after results on those cases had been seen, though nothing was fitted to them. With an earlier build of VASP, no larger supercell and the atoms held, a blind test missed our pass mark on 17 donors, whose depths were 0.19 eV from measured ones on average (79% of the mean depth)."}, "values": {"host_band_gap_eV": 1.32, "stable_charges": [0, -1, -2], "transition_levels": [{"charges": "0/-1", "above_valence_band_eV": 0.13, "below_conduction_band_eV": 1.19}, {"charges": "-1/-2", "above_valence_band_eV": 0.97, "below_conduction_band_eV": 0.35}], "capture_of_a_carrier": {"check_of_the_relaxation_energy": {"method": "r²SCAN+rVV10 in VASP, on its own structures, corrected for each cell's size", "in_the_first_supercell_at_one_k_point_eV": 0.06, "in_96_atoms_with_four_k_points_eV": 0.06}, "charge_before": -2, "captures": "hole", "zero_phonon_line_eV": 0.97, "relaxation_energy_eV": 0.07, "mean_phonon_energy_meV": null, "huang_rhys_factor": null, "classical_barrier_to_nonradiative_capture_eV": null, "emission_peak_if_radiative_eV": 0.9, "emission_width_at_300_K_eV": 0.14}}}}, "agreement": "The functionals r²SCAN+rVV10, HSE06 and DD-RSH-CAM agree that this defect can turn negative (an acceptor level), and that it is stable at a charge of 0, −1 and −2. A level counts here however deep it is, and needn't dope the crystal. Of the levels that can be compared, (0/−1) differs most: r²SCAN+rVV10, HSE06 and DD-RSH-CAM put it 17%, 8% and 10% of the way up their gaps, and differ by 9% of the gap. These results aren't independent: the hybrids start from r²SCAN+rVV10's structures and spins, or from each other's, and try no other charge, and r²SCAN+rVV10 takes HSE06's band edges.", "formation_energy_from_the_elements_in_mid_gap": {"about": "The guest comes from its element at 0 K, and any atom that it replaces returns to its own, so no compound limits their chemical potentials. The Fermi level is in the middle of HSE06's gap, and each method has its own lowest charge there. The elements have r²SCAN's structures and magnetic orders in each method, but for weak moments and moves worth under 0.05 eV, and any change that r²SCAN found in a larger supercell is added in each. Unless it's noted otherwise, the r²SCAN and rev-vdW-DF2 values are VASP's, shifted by our DFT code's difference from it on single points in r²SCAN. The HSE06 value comes from the same code and supercells as its levels, with no dispersion forces. The rev-vdW-DF2 value comes from single points in VASP on r²SCAN's structures and spins, at each charge within 0.5 eV of the lowest in r²SCAN. HSE06's and rev-vdW-DF2's formation energies haven't been checked against measurements. HSE06's value rests on elemental Mo, and a hybrid is poorly suited to a metal with partly filled d bands.", "r²SCAN+rVV10": {"program": "VASP, shifted towards our DFT code", "charge": -1, "energy_eV": 6.08}, "HSE06": {"program": "our DFT code", "charge": -1, "energy_eV": 6.21, "by_charge_with_fermi_level_at_valence_band_top_eV": {"0": 6.76, "−1": 6.86, "−2": 7.8}}, "rev-vdW-DF2": {"program": "VASP, shifted towards our DFT code", "charge": -1, "energy_eV": 5.74}, "agreement": {"on_the_sign": "they agree", "spread_eV": 0.47, "spread_as_percent_of_the_mean_size": 8}}, "explaining_quantities": {"about": "These are for the first supercell, and the charges that came out stable, except those whose energy is only an estimate. Each functional relaxes from the last one's structure, and stops once it's predicted to gain under 8 meV more (16 in r²SCAN, after its first step), so distances may be a few hundredths of an Å off its own minimum, or still the last one's. One k-point can split bonds that should be equal, by as much as 6% for a soft centre in a narrow gap, and so a splitting of that size doesn't show a real distortion. A guest's move off its site may be false too. Orbitals are Kohn–Sham ones at the supercell's one k-point, which misses the band edges, and count from that functional's own valence-band top with no correction for the cell's charge, so they aren't transition levels. The nearest atoms needn't all be bonded.", "host_band_edges_on_r²SCAN+rVV10's_structure_with_the_mean_potentials_aligned": {"r²SCAN+rVV10": {"valence_band_top_eV": 0.0, "conduction_band_bottom_eV": 1.03}, "HSE06": {"valence_band_top_eV": -0.29, "conduction_band_bottom_eV": 1.14}}, "host_static_permittivity_in_r²SCAN_principal_values": [5.9, 14.9, 14.9], "r²SCAN+rVV10": {"moments_and_shares": "within VASP's atomic spheres", "nearest_atoms_of_the_replaced_atom_Å": {"S": [2.4, 2.4, 2.4, 2.4, 2.4, 2.4]}, "by_charge": {"0": {"nearest_atoms_Å": {"S": [2.62, 2.62, 2.64, 2.64, 2.64, 2.64], "Mo": [3.26, 3.26]}, "guest_off_its_site_Å": 0.04, "largest_move_of_a_host_atom_Å": 0.28, "the_cell's_moment_μB": 1, "moment_on_the_guest_μB": 0.0, "highest_filled_orbital": {"eV": -0.37, "percent_on_the_guest": 2}, "lowest_empty_orbital": {"eV": -0.1, "percent_on_the_guest": 3}}, "-1": {"nearest_atoms_Å": {"S": [2.62, 2.62, 2.63, 2.63, 2.64, 2.64], "Mo": [3.26, 3.27, 3.28]}, "guest_off_its_site_Å": 0.02, "largest_move_of_a_host_atom_Å": 0.26, "the_cell's_moment_μB": 0, "highest_filled_orbital": {"eV": -0.29, "percent_on_the_guest": 3}, "lowest_empty_orbital": {"eV": 0.31, "percent_on_the_guest": 6}}, "-2": {"nearest_atoms_Å": {"S": [2.64, 2.65, 2.65, 2.65, 2.66, 2.66], "Mo": [3.26, 3.26, 3.27, 3.28, 3.29, 3.3]}, "guest_off_its_site_Å": 0.02, "largest_move_of_a_host_atom_Å": 0.27, "the_cell's_moment_μB": 1, "moment_on_the_guest_μB": 0.01, "highest_filled_orbital": {"eV": 0.22, "percent_on_the_guest": 5}, "lowest_empty_orbital": {"eV": 0.44, "percent_on_the_guest": 5}}}}, "HSE06": {"moments_and_shares": "Hirshfeld's and Voronoi's, in our DFT code", "nearest_atoms_of_the_replaced_atom_Å": {"S": [2.39, 2.39, 2.39, 2.39, 2.39, 2.39]}, "by_charge": {"0": {"nearest_atoms_Å": {"S": [2.61, 2.61, 2.63, 2.63, 2.63, 2.64]}, "guest_off_its_site_Å": 0.04, "largest_move_of_a_host_atom_Å": 0.3, "the_cell's_moment_μB": 1, "moment_on_the_guest_μB": 0.02, "highest_filled_orbital": {"eV": -0.42, "percent_on_the_guest": 3}, "lowest_empty_orbital": {"eV": 0.25, "percent_on_the_guest": 3}}, "-1": {"nearest_atoms_Å": {"S": [2.61, 2.61, 2.62, 2.62, 2.64, 2.64]}, "guest_off_its_site_Å": 0.02, "largest_move_of_a_host_atom_Å": 0.27, "the_cell's_moment_μB": 0, "highest_filled_orbital": {"eV": -0.33, "percent_on_the_guest": 3}, "lowest_empty_orbital": {"eV": 0.69, "percent_on_the_guest": 6}}, "-2": {"nearest_atoms_Å": {"S": [2.64, 2.64, 2.64, 2.65, 2.66, 2.66], "Mo": [3.28, 3.28, 3.29, 3.3]}, "guest_off_its_site_Å": 0.02, "largest_move_of_a_host_atom_Å": 0.29, "the_cell's_moment_μB": 1, "moment_on_the_guest_μB": 0.05, "highest_filled_orbital": {"eV": 0.22, "percent_on_the_guest": 5}, "lowest_empty_orbital": {"eV": 0.8, "percent_on_the_guest": 6}}}}, "DD-RSH-CAM": {"moments_and_shares": "Hirshfeld's and Voronoi's, in our DFT code", "nearest_atoms_of_the_replaced_atom_Å": {"S": [2.39, 2.39, 2.39, 2.39, 2.39, 2.39]}, "by_charge": {"0": {"nearest_atoms_Å": {"S": [2.62, 2.62, 2.63, 2.63, 2.63, 2.64]}, "guest_off_its_site_Å": 0.04, "largest_move_of_a_host_atom_Å": 0.3, "the_cell's_moment_μB": 1, "moment_on_the_guest_μB": 0.02, "highest_filled_orbital": {"eV": -0.41, "percent_on_the_guest": 3}, "lowest_empty_orbital": {"eV": 0.29, "percent_on_the_guest": 3}}, "-1": {"nearest_atoms_Å": {"S": [2.62, 2.62, 2.62, 2.62, 2.64, 2.64]}, "guest_off_its_site_Å": 0.02, "largest_move_of_a_host_atom_Å": 0.28, "the_cell's_moment_μB": 0, "highest_filled_orbital": {"eV": -0.32, "percent_on_the_guest": 3}, "lowest_empty_orbital": {"eV": 0.73, "percent_on_the_guest": 6}}, "-2": {"nearest_atoms_Å": {"S": [2.65, 2.65, 2.65, 2.65, 2.66, 2.66], "Mo": [3.28, 3.28, 3.29, 3.3]}, "guest_off_its_site_Å": 0.02, "largest_move_of_a_host_atom_Å": 0.29, "the_cell's_moment_μB": 1, "moment_on_the_guest_μB": 0.05, "highest_filled_orbital": {"eV": 0.23, "percent_on_the_guest": 6}, "lowest_empty_orbital": {"eV": 0.84, "percent_on_the_guest": 6}}}}}, "structure": {"host": {"relaxed_in": "r²SCAN+rVV10", "relaxed_by": "our DFT code", "cell": {"a": 3.175, "c": 18.585}, "sites": [["Mo", "3a", 0, 0, 0], ["S", "3a", 0, 0, 0.2497], ["S", "3a", 0, 0, 0.417]], "starting_structure": "a measured one from the Crystallography Open Database"}, "defect_in_r²SCAN+rVV10": {"supercell_vectors_Å": [[6.351, -3.667, -6.195], [0.0, 7.333, -6.195], [6.351, 3.667, 6.195]], "the_16_nearest_atoms_from_the_guest_by_charge_Å": {"0": [["S", 0.0, 2.07, -1.6], ["S", 0.0, 2.07, 1.6], ["S", 1.78, -1.1, -1.6], ["S", 1.78, -1.1, 1.6], ["S", -1.78, -1.11, -1.61], ["S", -1.79, -1.11, 1.6], ["Mo", -1.61, 2.83, 0.0], ["Mo", 1.61, 2.83, 0.0], ["Mo", 3.28, -0.06, 0.0], ["Mo", -3.28, -0.07, 0.0], ["Mo", 1.71, -2.87, 0.0], ["Mo", -1.7, -2.87, -0.01], ["S", -3.16, 1.79, 1.54], ["S", -3.17, 1.79, -1.54], ["S", 3.17, 1.79, 1.54], ["S", 3.17, 1.79, -1.54]], "-1": [["S", -1.8, -1.02, -1.62], ["S", -1.8, -1.02, 1.61], ["S", 1.8, -1.02, -1.61], ["S", 1.81, -1.02, 1.61], ["S", 0.01, 2.1, -1.6], ["S", 0.01, 2.11, 1.59], ["Mo", -1.67, -2.8, 0.0], ["Mo", 1.68, -2.8, 0.0], ["Mo", -3.28, -0.02, -0.01], ["Mo", 3.29, -0.02, 0.0], ["Mo", -1.6, 2.89, -0.01], ["Mo", 1.61, 2.9, -0.01], ["S", 0.0, -3.64, 1.53], ["S", 0.0, -3.64, -1.54], ["S", -3.16, 1.85, 1.53], ["S", 3.17, 1.85, 1.53]], "-2": [["S", -1.8, -1.03, -1.65], ["S", 1.81, -1.02, -1.64], ["S", -1.8, -1.03, 1.64], ["S", 1.81, -1.03, 1.64], ["S", 0.01, 2.1, -1.63], ["S", 0.01, 2.11, 1.62], ["Mo", -1.66, -2.8, 0.0], ["Mo", 1.67, -2.8, -0.01], ["Mo", -3.27, -0.01, 0.0], ["Mo", 3.28, -0.01, 0.0], ["Mo", -1.6, 2.88, -0.01], ["Mo", 1.62, 2.88, -0.01], ["S", 0.01, -3.64, 1.52], ["S", 0.01, -3.64, -1.54], ["S", -3.16, 1.85, 1.52], ["S", 3.17, 1.84, 1.52]]}}}, "notes": {"on all the methods": ["Charges from +1 to −3 were calculated, in a supercell of 48 atoms whose images lie 9.6 Å apart. There, at one mean-value k-point, away from Γ, VASP relaxed 52 defect structures with PBEsol, and then, with r²SCAN+rVV10, the best at each charge that the defect held. A relaxation stops, often at its first step in the second functional, once it is predicted to gain under 4 meV more in the first or 8 meV in the second (16 after its first step), and that gain is counted. One that runs out of steps may have up to 50 meV left. The size correction (after Kumagai and Oba) uses a static permittivity of 5.9 to 14.9 by axis. That correction takes the crystal as uniform, and served for the search's comparisons of sites, structures and spins in PBEsol and r²SCAN+rVV10, and for relaxation energies. For the formation energies and levels it was then replaced, in each functional and supercell, by a like correction for a Gaussian charge in a stack of dielectric slabs, one for each layer, with 0.7 Å of vacuum between them and the same overall permittivities. That includes a dipole across the nearest gap between layers, whose size was matched to the far atoms' potentials. None of the tests against measurements used the slabs. Of the structures in PBEsol, 28 began from random distortions, at charges of +1, 0, −1, −2 and −3. Where PBEsol left other forms near the best there, the lowest few were relaxed in r²SCAN+rVV10 too. That stage found no clearly lower state that is counted.", "Each layer's mean position in its plane was held, since in a supercell one defect can make whole layers slide, as it couldn't in a large crystal. Spin–orbit coupling is left out, and could move a level in the 6p shell of Bi by half an eV or more, though hardly one in its 6s shell.", "Only the nearest neighbours are listed, so longer bonds may be left out.", "Every value leaves out spin–orbit coupling, which in r²SCAN+rVV10 narrows the host's gap by 0.03 eV (3%).", "The host was relaxed with its symmetry kept. On a coarser k-mesh that both codes took, VASP's gap with the supercell's PAW files differs from our DFT code's in HSE06 by +0.014 eV (+1.0%), and in DD-RSH-CAM by +0.005 eV (+0.4%).", "DD-RSH-CAM's share of exact exchange comes from the electronic permittivity in r²SCAN, and wasn't made self-consistent. Fitted to the screening in the random-phase approximation on r²SCAN's bands, its inverse range is 1.39 Å⁻¹.", "The search can still miss a lower structure. In 91 settled defects of a random sample, twelve further random starting structures at each charge that they held lowered the least energy at some Fermi level by over 0.1 eV in 11, in r²SCAN's first supercell. The median of those falls was 0.4 eV (17% of the gap), and the largest 1.9 eV. Counting unstable charges too, 27 of 424 states fell by over 0.1 eV. This record's values include no such further random structures.", "To scale any error here, 0.1 eV is 7% of this crystal's gap in HSE06. The tests and other runs of ours that the methods' notes cite mostly used earlier builds of the programs."], "on r²SCAN+rVV10": ["Aligned by the mean electrostatic potential, HSE06's valence-band top lies 0.29 eV below r²SCAN+rVV10's, and its conduction-band bottom 0.11 eV above r²SCAN+rVV10's, whose gap is 1.03 eV with the supercell's settings. Unless it is said below, a deep level stays put while those edges move, so its depth changes by that edge's shift.", "With r²SCAN+rVV10, VASP also relaxed the states that are stable or nearly so in a larger supercell, of 96 atoms whose images lie 12.7 Å apart, and corrected them likewise. That changed their energies by +0.18 eV at +1, +0.16 eV at 0, +0.12 eV at −1, +0.15 eV at −2 and +0.17 eV at −3. In that cell they and the perfect crystal were last relaxed with four k-points in place of one, which by itself changed their energies by up to 0.21 eV. But at +1 the run with four can't be used, as it didn't finish, moved the far atoms too or brought one of the defect's levels into a band. So the energy there is less sure, and takes that change from the nearest charge that has its own. The results include those changes, while the structures and the relaxation that follows a capture are the first cell's. Any other charge takes the change of the nearest one that was repeated. Counting from the valence-band top, the first cell alone gave (0/−1) at 0.28 eV; (−1/−2) at 1.02 eV. A still larger cell might move the formation energy by up to as much again, either way.", "No positive state was found to be stable in the gap (though the crossing (+1/0) lies only 0.14 eV inside the valence band).", "At a charge of 0, with one unpaired electron and 74% of the atoms' spin on four Mo, it has 6 S at 2.62 to 2.64 Å, where Mo had 6 S at 2.40 Å. At a charge of −1, it has 6 S at 2.63 Å, where Mo had 6 S at 2.40 Å. At a charge of −2, with one unpaired electron, it has 6 S at 2.65 Å, where Mo had 6 S at 2.40 Å.", "At a charge of −2 the defect can capture a hole from the valence-band top, which frees 1.06 eV. The atoms then move, by 0.6 amu^½ Å in mass-weighted distance, and give 0.06 eV to phonons, so the emission peaks at 1.00 eV. They relax too little within the cell for the phonons' energy to be told from noise, but by a classical estimate the band is 0.13 eV wide at half its height at 300 K. As it came, that energy is 37 meV, for a Huang–Rhys factor of 1.5, which is only for information. The two states' parabolas cross 4.3 eV up, which is the classical barrier to capture without light. Any error in HSE06's gap passes into these energies. With so little relaxation the barrier can't be told from noise either. In our tests of an earlier version of this method in GaN, emission peaks were 0.15 to 0.9 eV too low, or 4 to 26% of its gap.", "The chemical potentials rest on energies at 0 K in r²SCAN+rVV10, by our DFT code, of the elements, the host and any competing phases, each relaxed within its symmetry and searched for lower magnetic states in small cells. Those phases were picked from lists of known and predicted crystals by earlier calculations and learned potentials' estimates, so one may have been missed. Unmeasured cells that seem to be only the host with a little of the guest weren't counted."], "on HSE06": ["Our DFT code then relaxed the perfect cell and seven of the defect's structures in HSE06, on the same lattice but without dispersion forces. The perfect cell's atoms moved by up to 0.02 Å, which gained 0.12 eV, and the defect's structures were given the same moves beforehand. The valence-band top and the gap of 1.30 eV are HSE06's by our DFT code for the crystal's own cell, whose atoms were relaxed likewise, but on a k-mesh and with its symmetry kept. That narrowed the gap by 0.13 eV.", "At each structure's end our DFT code searched for a lower electronic state, with the net spin free. The atoms were held in that search, so it can miss a state that is lower only once they have moved. For the states that count it found none more than 0.03 eV lower.", "With r²SCAN+rVV10, VASP also relaxed the states that are stable or nearly so in a larger supercell, of 96 atoms whose images lie 12.7 Å apart, and corrected them likewise. That changed their energies by +0.18 eV at +1, +0.16 eV at 0, +0.12 eV at −1, +0.15 eV at −2 and +0.17 eV at −3. In that cell they and the perfect crystal were last relaxed with four k-points in place of one, which by itself changed their energies by up to 0.21 eV. But at +1 the run with four can't be used, as it didn't finish, moved the far atoms too or brought one of the defect's levels into a band. So the energy there is less sure, and takes that change from the nearest charge that has its own. HSE06 wasn't run in that cell, and its energies at those charges are given the same changes. Any other charge takes the change of the nearest one that was repeated.", "As the Fermi level rises through the gap, the defect's charge goes from 0 to −1, then −2. (0/−1) lies 0.10 eV above the valence-band top and 1.20 eV below the conduction-band bottom. (−1/−2) lies 0.95 eV above the valence-band top and 0.35 eV below the conduction-band bottom. No positive state was found to be stable in the gap (though the crossing (+1/0) lies only 0.28 eV inside the valence band).", "Counting from the valence-band top, the study from r²SCAN+rVV10's energies, in HSE06's gap of 1.43 eV on r²SCAN's structure, has (0/−1) at 0.24 eV; (−1/−2) at 1.06 eV.", "At a charge of 0, with one unpaired electron and 67% of the atoms' spin on four Mo, it has 6 S at 2.63 Å, where Mo had 6 S at 2.39 Å. At a charge of −1, it has 6 S at 2.62 Å, where Mo had 6 S at 2.39 Å. At a charge of −2, with one unpaired electron, it has 6 S at 2.65 Å, where Mo had 6 S at 2.39 Å.", "The defect's own relaxation in HSE06 gained 0.01 eV at +1, 0.01 eV at 0, 0.01 eV at −1, 0.01 eV at −2 and 0.01 eV at −3.", "At a charge of −2 the defect can capture a hole from the valence-band top, which frees 0.95 eV. The atoms then move, by 0.7 amu^½ Å in mass-weighted distance, and give 0.07 eV to phonons, so the emission peaks at 0.88 eV. They relax too little within the cell for the phonons' energy to be told from noise, but by a classical estimate the band is 0.14 eV wide at half its height at 300 K. As it came, that energy is 43 meV, for a Huang–Rhys factor of 1.6, which is only for information. The two states' parabolas cross 2.8 eV up, which is the classical barrier to capture without light. Any error in HSE06's gap passes into these energies. With so little relaxation the barrier can't be told from noise either. This hybrid's light, as it's calculated here, wasn't checked against measurement."], "on DD-RSH-CAM": ["Our DFT code then relaxed the perfect cell and seven of the defect's structures in DD-RSH-CAM, on the same lattice but without dispersion forces. The perfect cell's atoms moved by up to 0.02 Å, which gained 0.13 eV, and the defect's structures were given the same moves beforehand. The valence-band top and the gap of 1.32 eV are DD-RSH-CAM's by our DFT code for the crystal's own cell, whose atoms were relaxed likewise, but on a k-mesh and with its symmetry kept. That narrowed the gap by 0.13 eV. DD-RSH-CAM's share of exact exchange falls from 100% at short range to 8% at long range, which is the inverse of the crystal's electronic permittivity, and is half way between at 0.3 Å. Where a band edge is made of d levels whose shell isn't full, DD-RSH-CAM's gap can be far too wide: by 1 to 3 eV in the monoxides from MnO to NiO (Liu et al., 2020, J. Phys.: Condens. Matter 32, 015502). In our tests it is 0.7 eV too wide in TiO₂, whose shell is empty, and in LiCoO₂, whose cobalt has no moment, it is 6.5 eV where HSE06 gives 4.2.", "At each structure's end our DFT code searched for a lower electronic state, with the net spin free. The atoms were held in that search, so it can miss a state that is lower only once they have moved. For the states that count it found none more than 0.03 eV lower.", "With r²SCAN+rVV10, VASP also relaxed the states that are stable or nearly so in a larger supercell, of 96 atoms whose images lie 12.7 Å apart, and corrected them likewise. That changed their energies by +0.18 eV at +1, +0.16 eV at 0, +0.12 eV at −1, +0.15 eV at −2 and +0.17 eV at −3. In that cell they and the perfect crystal were last relaxed with four k-points in place of one, which by itself changed their energies by up to 0.21 eV. But at +1 the run with four can't be used, as it didn't finish, moved the far atoms too or brought one of the defect's levels into a band. So the energy there is less sure, and takes that change from the nearest charge that has its own. DD-RSH-CAM wasn't run in that cell, and its energies at those charges are given the same changes. Any other charge takes the change of the nearest one that was repeated.", "As the Fermi level rises through the gap, the defect's charge goes from 0 to −1, then −2. (0/−1) lies 0.13 eV above the valence-band top and 1.19 eV below the conduction-band bottom. (−1/−2) lies 0.97 eV above the valence-band top and 0.35 eV below the conduction-band bottom. No positive state was found to be stable in the gap (though the crossing (+1/0) lies only 0.25 eV inside the valence band).", "Counting from the valence-band top, the study from r²SCAN+rVV10's energies, in HSE06's gap of 1.4 eV, has (0/−1) at 0.24 eV; (−1/−2) at 1.06 eV. That puts (0/−1) 1.19 eV and (−1/−2) 0.37 eV below HSE06's conduction-band bottom.", "At a charge of 0, with one unpaired electron and 68% of the atoms' spin on four Mo, it has 6 S at 2.63 Å, where Mo had 6 S at 2.39 Å. At a charge of −1, it has 6 S at 2.62 Å, where Mo had 6 S at 2.39 Å. At a charge of −2, with one unpaired electron, it has 6 S at 2.65 Å, where Mo had 6 S at 2.39 Å.", "The defect's own relaxation in DD-RSH-CAM gained 0.01 eV at +1, 0.01 eV at 0, 0.01 eV at −1, 0.01 eV at −2 and 0.02 eV at −3.", "At a charge of −2 the defect can capture a hole from the valence-band top, which frees 0.97 eV. The atoms then move, by 0.7 amu^½ Å in mass-weighted distance, and give 0.07 eV to phonons, so the emission peaks at 0.90 eV. They relax too little within the cell for the phonons' energy to be told from noise, but by a classical estimate the band is 0.14 eV wide at half its height at 300 K. As it came, that energy is 43 meV, for a Huang–Rhys factor of 1.5, which is only for information. The two states' parabolas cross 3.1 eV up, which is the classical barrier to capture without light. Any error in DD-RSH-CAM's gap passes into these energies. With so little relaxation the barrier can't be told from noise either. This hybrid's light, as it's calculated here, wasn't checked against measurement."]}, "run_times": ["HSE06 single point, with a search for lower states, in our DFT code, 2 runs (48 atoms): 57 to 139 s each on 8 vCPUs (AMD EPYC).", "HSE06 relaxation, with a search for lower states, in our DFT code, 8 runs (48 atoms): 68 to 1,263 s each on 8 vCPUs (AMD EPYC, Intel Xeon).", "HSE06 band edges of the host in our DFT code (3 atoms): 7 s on 16 vCPUs (AMD EPYC).", "HSE06 relaxation of the host's own cell in our DFT code (3 atoms): 12 s on 8 vCPUs (AMD EPYC).", "HSE06 band edges of the host in our DFT code (3 atoms): 26 s on 8 vCPUs (Intel Xeon).", "DD-RSH-CAM single point, with a search for lower states, in our DFT code, 2 runs (48 atoms): 165 to 220 s each on 8 vCPUs (AMD EPYC, Intel Xeon).", "DD-RSH-CAM relaxation, with a search for lower states, in our DFT code, 8 runs (48 atoms): 103 to 3,326 s each on 8 vCPUs (AMD EPYC, Intel Xeon).", "DD-RSH-CAM band edges of the host in our DFT code (3 atoms): 7 s on 16 vCPUs (AMD EPYC).", "DD-RSH-CAM relaxation of the host's own cell in our DFT code (3 atoms): 15 s on 8 vCPUs (Intel Xeon).", "DD-RSH-CAM band edges of the host in our DFT code (3 atoms): 17 s on 8 vCPUs (Intel Xeon).", "HSE06 single point of a reference in our DFT code, 2 runs (1 to 2 atoms): 11 to 16 s each on 8 vCPUs (AMD EPYC).", "r²SCAN+rVV10 single point, with a search for lower states, in our DFT code, 4 runs (48 atoms): 67 to 192 s each on 8 vCPUs (AMD EPYC, Intel Xeon).", "r²SCAN+rVV10 single point of a reference in our DFT code, 2 runs (1 to 2 atoms): 4 to 14 s each on 8 vCPUs (AMD EPYC, Intel Xeon).", "G₀W₀ of the host in our DFT code (3 atoms): 116 s on 16 vCPUs (Intel Xeon).", "G₀W₀ of a doped supercell in our DFT code (48 atoms): 65 s on 16 vCPUs (Intel Xeon)."]}